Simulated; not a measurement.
{"formula": "C10H9Cl4N3Pt", "space_group": "P2_1/m", "property": "effective masses", "method": {"name": "r²SCAN+rVV10 without spin–orbit coupling or phonons, as the bare bands' conductivity masses, averaged over each edge's carriers at 300 K", "program": "The DFT code and BoltzTraP2 26.3.1", "known_error": "We have no test on crystals of molecules, whose masses depend strongly on the functional, and whose real carriers often hop as small polarons."}, "notes": ["A carrier's mass is the harmonic mean over directions.", "The distance to the next band is the least at one k-point, among the states within 0.1 eV of the edge.", "Spin–orbit coupling on its heavy atoms can change the masses markedly.", "Values are capped at 50 mₑ. A heavier mass is only rough, and the interpolation's noise can make it far too light.", "Coordinates of k are in the reciprocal axes of the conventional cell."], "caution": "The crystal's structure or ground state is in some doubt; see the notes after the results.", "structure": {"cell": {"a": 6.574, "b": 13.95, "c": 7.612, "beta": 114.47}, "sites": [["Pt", "2e", 0.0195, 0.25, 0.3183], ["C", "4f", 0.1766, 0.1617, 0.0424], ["C", "4f", 0.2296, 0.0639, 0.3068], ["C", "4f", 0.2292, 0.0852, 0.9503], ["C", "4f", 0.2834, 0.5023, 0.0412], ["C", "4f", 0.292, 0.5125, 0.2263], ["N", "2e", 0.1373, 0.25, 0.9551], ["N", "4f", 0.1648, 0.1484, 0.2131], ["H", "2e", 0.1468, 0.25, 0.825], ["H", "4f", 0.2209, 0.0593, 0.4452], ["H", "4f", 0.2274, 0.0971, 0.809], ["H", "4f", 0.3201, 0.5625, 0.9693], ["H", "4f", 0.3378, 0.5798, 0.3039], ["Cl", "2e", 0.3377, 0.25, 0.6078], ["Cl", "2e", 0.7007, 0.25, 0.0287], ["Cl", "4f", 0.1492, 0.6341, 0.5667]], "relaxed_in": "r²SCAN+rVV10", "starting_structure": "a measured one from the Crystallography Open Database"}, "values": {"electron_mass_mₑ": 0.69, "electron_masses_by_direction_mₑ": {"along [101]": 0.23, "along b": 16, "at 9° from [10−1]": "over 50"}, "electron_density_of_states_mass_mₑ": 3.7, "effective_density_of_conduction_states_at_300_K_per_cm3": 1.8e+20, "conduction_bottom_at": "zone-boundary point k = (0.5, 0, −0.5)", "distance_to_the_next_conduction_band_eV": 0.0, "hole_mass_mₑ": 1.6, "hole_masses_by_direction_mₑ": {"along b": 0.67, "at 5° from [101]": 2.8, "at 4° from [10−1]": 25}, "hole_density_of_states_mass_mₑ": 3.3, "effective_density_of_valence_states_at_300_K_per_cm3": 1.5e+20, "valence_top_at": "zone-boundary point k = (0.5, 0, 0)", "distance_to_the_next_valence_band_eV": 0.38}, "ground_state": {"method": "r²SCAN+rVV10", "program": "dft", "energy_above_hull_meV_per_atom": 223, "magnetic_order": "none"}, "notes_on_the_results": {"notes": ["Electrons, whose edge lies at the zone-boundary point k = (0.5, 0, −0.5): 0.23 mₑ along [101], 16.5 along b and 66 at 9° from [10−1], with a harmonic mean of 0.69. Their density-of-states mass, with all bands and valleys, is 3.65 mₑ. At the edge's own wavevector, the next band lies 0.05 eV higher. Among the states within 0.1 eV of the edge, that vertical distance falls to zero.", "The remaining notes are on the crystal's structure and ground state.", "In our tests on crystals of molecules, so narrow a gap in r²SCAN+rVV10 was typically 25 to 40% narrower than HSE06's."]}, "run_times": {"this_property": ["r²SCAN+rVV10 single point with band energies, 7 runs (54 atoms, 18 k-points): from 11 s (bands at 1 k-point) to 2.0 min (bands at 320 k-points) on 16 vCPUs (Intel Xeon), summing to 8.6 min.", "BoltzTraP2, band interpolation and Boltzmann transport (54 atoms, 4 bands, 769 irreducible k-points): 15 s on 4 vCPUs (Intel Xeon).", "Together these used 2.3 vCPU-hours."]}}